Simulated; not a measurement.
{"material": "amorphous Sb₂₂Se₇₈", "family": "chalcogenide glasses", "design": {"Ge": 0, "As": 0, "Sb": 22, "Si": 0, "Ga": 0, "chalcogens": {"Se": 100}}, "nominal_atomic_percent": {"Sb": 22, "Se": 78.0}, "method": "Two learned potentials were used, both NEPs fitted to r²SCAN-D3. The second is the first, fitted further with 1,739 structures of Sb with S, Se or Te. The first cooled 16 melts of about 400 atoms from 1400 K at 0.5 K/ps in LAMMPS. The second cooled 16 melts of about 400 atoms from 1400 K at 0.5 K/ps in LAMMPS. The melts were cooled under 0.1 GPa, which was then released. The density and the number density are the first potential's, at 300 K, over the 16 of its glasses that stayed amorphous. The neighbours are the second's, at 300 K, over the 16 of its own that stayed amorphous, and its density is given apart, as that hasn't been compared with measurements. The mean coordination counts an atom's neighbours, which lie within 1.18 times the sum of the covalent radii. The neighbours are counted in the same way. The rest are means over small cells of about 82 atoms, which the second potential quenched faster, at its own density. r²SCAN-D3 in the DFT code relaxed the atoms without spin, with the volume held, and HSE06 was run on the result. A gap lies between a cell's highest filled and lowest empty levels at Γ. The gap without tail states leaves about four orbitals per hundred atoms out of each band. The formation energy is from the elements' crystals, with no correction. The quench is many orders of magnitude faster than any real melt's, and the glass has no hydrogen or pores, so a deposited film may be denser or lighter. This composition may crystallise or unmix when it is really melted. The potentials' structures are approximate, which can leave the gaps a little too narrow, and the second's haven't been compared with measurements. No glass with Sb and without Ge was compared with measurements. In such selenides the first potential has given Sb four Se at 2.72 Å, where measured Ge–Ga–Sb–Se glasses have three at 2.58 Å, so its network, and with it the density, may be an artefact.", "check_against_measurements": {"summary": "This method's density was compared with 44 bulk chalcogenide glasses. It was 5% low on average and 12% low at worst, and a change between any two was off by 4.4% (root mean square). Between like glasses of one series it did no better than keeping the volume of an atom constant. The error follows the composition, for a reason that is unchecked. Ge–As–Se glasses with at most 25% Ge and at least 60% Se were 6 to 10% too light and GeS₂ 12%, while selenides with 33 to 40% Ge were within 2%, glasses with Ga within about 3%, and tellurides 0 to 5% too light. The number density is the same quantity over the known mean mass, so it has the same errors. No deposited film was compared, and nor was any gap, formation energy or coordination number.", "properties": {"density": {"bar": "met", "least_change_taken_as_resolved": "13%"}, "number density": {"bar": "met", "least_change_taken_as_resolved": "13%"}}}, "density_g_per_cm3": null, "atoms_per_nm3": null, "mean_coordination": {"mean": 2.305, "standard_error": 0.006}, "formation_energy_ev_per_atom": null, "r2scan_gap_ev": null, "r2scan_gap_without_tail_states_ev": {"mean": 1.497, "standard_error": 0.029}, "hse06_gap_ev": null, "hse06_gap_without_tail_states_ev": {"mean": 1.984, "standard_error": 0.031}, "each_glass_density_g_per_cm3": null, "neighbours": {"Sb": {"Se": {"number": 3.205, "distance_angstrom": 2.677}}, "Se": {"Sb": {"number": 0.904, "distance_angstrom": 2.677}, "Se": {"number": 1.147, "distance_angstrom": 2.363}}}, "small_cells": {"asked": 6, "relaxed": 6, "with_hse06": 6, "whose_relaxation_ended_early": 0, "with_crystalline_order": 0}, "second_potentials_density_g_per_cm3": null, "notes_on_the_results": {"why_null": "Values of r2scan_gap_ev and hse06_gap_ev that aren't known to be sound are left out. Values of density_g_per_cm3, atoms_per_nm3, each_glass_density_g_per_cm3 and second_potentials_density_g_per_cm3 that aren't known to be sound are left out. Values of formation_energy_ev_per_atom that aren't known to be sound are left out."}, "run_times": ["the first learned potential's quench at 0.5 K/ps in LAMMPS, 4 melts to a run, 4 runs (400 atoms): 4,242 to 4,495 s each on 4 vCPUs (Intel Xeon).", "the second learned potential's quench at 0.5 K/ps in LAMMPS, 16 melts to a run: 5,862 s on 16 vCPUs (AMD EPYC).", "the second learned potential's quench of small cells in LAMMPS, 6 cells to a run: 84 s on 8 vCPUs (Intel Xeon).", "r²SCAN-D3 relaxation of the atoms in the DFT code, 6 cells to a run: 443 s on 16 vCPUs (Intel Xeon).", "HSE06 single point, 6 cells to a run: 207 s on 16 vCPUs (Intel Xeon).", "r²SCAN-D3 single point, 6 cells to a run: 95 s on 16 vCPUs (Intel Xeon)."]}